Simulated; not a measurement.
{"formula": "C6H6N4S2", "space_group": "P2_1/c", "property": "effective masses", "method": {"name": "r²SCAN+rVV10 without spin–orbit coupling or phonons, as the bare bands' conductivity masses, averaged over each edge's carriers at 300 K", "program": "The DFT code and BoltzTraP2 26.3.1"}, "notes": ["A carrier's mass is the harmonic mean over directions.", "The distance to the next band is the least at one k-point, among the states within 0.1 eV of the edge.", "Coordinates of k are in the reciprocal axes of the conventional cell.", "The remaining notes are on the crystal's structure and ground state.", "In a crystal of molecules, the gap in r²SCAN+rVV10 was typically 35 to 45% narrower than by G₀W₀ in our tests."], "values": {"electron_mass_mₑ": 4.1, "electron_masses_by_direction_mₑ": {"at 2° from c": 1.9, "at 2° from the normal to the bc plane": 9.0, "along b": 10}, "electron_density_of_states_mass_mₑ": 7.7, "effective_density_of_conduction_states_at_300_K_per_cm3": 5.3e+20, "conduction_bottom_at": "near k = (0.36, 0.03, −0.45)", "distance_to_the_next_conduction_band_eV": 0.0, "hole_mass_mₑ": 3.8, "hole_masses_by_direction_mₑ": {"along a": 2.8, "along b": 4.7, "normal to the ab plane": 4.8}, "hole_density_of_states_mass_mₑ": 5.5, "effective_density_of_valence_states_at_300_K_per_cm3": 3.2e+20, "valence_top_at": "near k = (0.36, 0.03, −0.45)", "distance_to_the_next_valence_band_eV": 0.0}, "structure": {"cell": {"a": 5.102, "b": 11.245, "c": 8.08, "beta": 126.35}, "sites": [["C", "4e", 0.0394, 0.0069, 0.2843], ["C", "4e", 0.0604, 0.5307, 0.0953], ["C", "4e", 0.3455, 0.6701, 0.3301], ["H", "4e", 0.2133, 0.5581, 0.808], ["H", "4e", 0.3247, 0.204, 0.6134], ["H", "4e", 0.47, 0.1922, 0.4659], ["N", "4e", 0.281, 0.6233, 0.1609], ["N", "4e", 0.4453, 0.2404, 0.5624], ["S", "4e", 0.1425, 0.6034, 0.4204]], "relaxed_in": "r²SCAN+rVV10", "starting_structure": "a measured one from the Crystallography Open Database"}, "ground_state": {"method": "r²SCAN+rVV10", "program": "dft", "energy_above_hull_meV_per_atom": 170, "magnetic_order": "none"}, "notes_on_the_results": {"on_the_method": {"known_error": "We have no test on crystals of molecules or on bands as narrow as its electrons' and holes', whose masses depend strongly on the functional, and whose real carriers often hop as small polarons."}}, "run_times": {"this_property": ["r²SCAN+rVV10 single point with band energies, 7 runs (36 atoms, 24 k-points): from 6 s (bands at 2 k-points) to 24 s (bands at 320 k-points) on 16 vCPUs (AMD EPYC), summing to 1.9 min.", "BoltzTraP2, band interpolation and Boltzmann transport (36 atoms, 4 bands, 658 irreducible k-points): 19 s on 4 vCPUs (AMD EPYC).", "Together these used 32 vCPU-minutes."]}}